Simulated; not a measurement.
{"formula": "Pb2LaUS6", "space_group": "R3", "property": "effective masses", "method": {"name": "r²SCAN+rVV10 without spin–orbit coupling or phonons, as the bare bands' conductivity masses, averaged over each edge's carriers at 300 K", "program": "The DFT code and BoltzTraP2 26.3.1"}, "notes": ["A carrier's mass is the harmonic mean over directions.", "The distance to the next band is the least at one k-point, among the states within 0.1 eV of the edge.", "The masses are averaged over magnetic domains.", "The moments are held in their order, which a real crystal may have lost at 300 K. Another order, even of nearly the same energy, can halve or double a heavy mass.", "Values are capped at 50 mₑ. A heavier mass is only rough, and the interpolation's noise can make it far too light.", "In reality an actinide's 5f bands are much changed by spin–orbit coupling and by correlation, which are left out, so the figures for any edge that is made of them are only a rough guide.", "The remaining notes are on the crystal's structure and ground state.", "A partly filled 5f shell has several states in r²SCAN, and a calculation can end in one that is up to 0.1 eV per atom above the lowest, with another gap and another ranking of the magnetic orders.", "The ground state's moments on uranium are the spins alone, without the orbital moments that spin–orbit coupling brings. The real moments on uranium, and their order, may be quite different, or they may vanish.", "r²SCAN puts the filled 5f levels of uranium too high and the empty ones too low, so the real gap may be much wider than r²SCAN's.", "With spin–orbit coupling a gap in r²SCAN+rVV10 is usually too narrow, so it needn't be nearer the real one than the gap without.", "r²SCAN+rVV10 can choose the wrong magnetic order, or give one to a crystal that really has none."], "caution": "Some of these results are doubtful; see the notes after them.", "values": {"electron_mass_mₑ": 11, "electron_masses_by_direction_mₑ": {"in the ab plane": 12, "along c": 11}, "electron_density_of_states_mass_mₑ": 8.5, "effective_density_of_conduction_states_at_300_K_per_cm3": 6.2e+20, "distance_to_the_next_conduction_band_of_its_spin_eV": 0.02, "hole_mass_mₑ": "over 50", "hole_masses_by_direction_mₑ": {"in the ab plane": "over 50", "along c": "over 50"}, "hole_density_of_states_mass_mₑ": 14, "effective_density_of_valence_states_at_300_K_per_cm3": 1.3e+21, "distance_to_the_next_valence_band_of_its_spin_eV": 0.18}, "structure": {"cell": {"a": 7.262, "c": 18.337}, "sites": [["Pb", "3a", 0, 0, 0], ["Pb", "3a", 0, 0, 0.4938], ["La", "3a", 0, 0, 0.208], ["U", "3a", 0, 0, 0.7013], ["S", "9b", 0.0003, 0.3885, 0.4411], ["S", "9b", 0.0618, 0.6871, 0.2777]], "relaxed_in": "r²SCAN+rVV10", "starting_structure": "a calculated one from the Alexandria database"}, "ground_state": {"method": "r²SCAN+rVV10", "program": "dft", "energy_above_hull_meV_per_atom": 86, "magnetic_order": "antiferromagnetic"}, "notes_on_the_results": {"notes": ["Holes: 110 mₑ in the ab plane and 67 along c, with a harmonic mean of 92. Their density-of-states mass, with all bands and valleys, is 14.0 mₑ. At the edge's own wavevector, the next band of its spin lies 0.18 eV lower. Among the states within 0.1 eV of the edge, that vertical distance is no smaller.", "The magnetic cell is twice as large as the crystal's primitive cell. That folds the bands, so the next band can be the same one, brought from another wavevector.", "The remaining notes are on the crystal's structure and ground state.", "The spins lie 7.3 Å or more apart and hardly couple, so they would be paramagnetic at all but the lowest temperatures."], "on_the_method": {"known_error": "We have no test on magnets or on bands as narrow as its electrons' and holes', whose masses depend strongly on the functional, and whose real carriers often hop as small polarons."}}, "run_times": {"this_property": ["r²SCAN+rVV10 single point with band energies, 5 runs (20 atoms, 100 k-points, spin-polarised): from 2.3 min (bands at 48 k-points) to 6.3 min (bands at 320 k-points) on 16 vCPUs, summing to 21 min.", "BoltzTraP2, band interpolation and Boltzmann transport (20 atoms, 26 bands, 369 irreducible k-points): 9 s on 4 vCPUs (Intel Xeon).", "Together these used 5.6 vCPU-hours."]}}